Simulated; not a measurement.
{"formula": "Ni5Rh2Cu", "space_group": "I4/mmm", "property": "plasma frequency and Fermi velocity", "method": {"name": "r²SCAN", "program": "The DFT code and BoltzTraP2 26.3.1", "known_error": "In our tests on 28 metals, its plasma frequencies missed the measured ones by 13% in the median and were mostly too high, most of all in the magnets Fe and FeSn, at 1.7 and 2.6 times the measured."}, "notes": ["BoltzTraP2 interpolated the bands from 3738 irreducible k-points. The sums over the Fermi surface are at 300 K, without spin–orbit coupling. The plasma frequency is Drude's, unscreened. All electrons are taken to have one mean free path λ, which isn't calculated. Correlations that make electrons heavier are left out.", "These are the figures of the magnetic order that is given, and can change much with that order.", "The remaining notes are on the crystal's structure and ground state.", "r²SCAN can give a metal moments that are too large, or that the real one lacks, and can choose the wrong order."], "caution": "The crystal's structure or ground state is in some doubt; see the notes after the results.", "structure": {"cell": {"a": 3.653, "c": 13.922}, "sites": [["Ni", "2a", 0, 0, 0], ["Ni", "8g", 0, 0.5, 0.1197], ["Rh", "4e", 0, 0, 0.2515], ["Cu", "2b", 0, 0, 0.5]], "relaxed_in": "r²SCAN", "starting_structure": "a calculated one from the Alexandria database"}, "values": {"plasma_frequency_eV": 5.75, "rms_fermi_velocity_1e5_m_per_s": 4.26, "resistivity_times_mean_free_path_1e-16_ohm_m2": 7.85, "lowest_plasma_frequency_eV": 5.36, "highest_plasma_frequency_eV": 5.94, "resistivity_times_mean_free_path_along_best_axis_1e-16_ohm_m2": 7.23, "resistivity_times_mean_free_path_along_worst_axis_1e-16_ohm_m2": 9.47, "spin_polarisation_of_current_percent": 42}, "ground_state": {"method": "r²SCAN", "program": "dft", "energy_above_hull_meV_per_atom": 48, "magnetic_order": "ferromagnetic"}, "notes_on_the_results": {"notes": ["The plasma frequency is 5.94 eV in the ab plane and 5.36 along c, with a root mean square of 5.75.", "The resistivity times λ is 7.23 × 10⁻¹⁶ Ω m² in the ab plane and 9.47 along c, with a harmonic mean of 7.85.", "The mean plasma frequency is 4.84 eV for the majority spin and 3.11 eV for the minority spin, which add in squares. In these sums the two spins have 0.19 and 0.62 states per eV and atom, with root-mean-square velocities of 7.47 and 2.62 × 10⁵ m/s. With one relaxation time, the current's spin polarisation is 42%, in favour of the majority spin.", "The remaining notes are on the crystal's structure and ground state.", "The ground state leaves out spin–orbit coupling, which is strong on Rh, and can change or remove the moments, and with them the order and any gap."]}, "run_times": {"this_property": ["r²SCAN single point with band energies, 19 runs (8 atoms, 1,125 k-points, spin-polarised): from 11 s (bands at 87 k-points) to 58 s (bands at 262 k-points) on 16 vCPUs, summing to 8.2 min.", "BoltzTraP2, band interpolation and Boltzmann transport, 4 runs (8 atoms, 21 bands): from 25 s (87 irreducible k-points) to 51 s (1,368 irreducible k-points) on 4 vCPUs (Intel Xeon), summing to 2.3 min.", "BoltzTraP2, band interpolation and Boltzmann transport (8 atoms, 21 bands, 3,738 irreducible k-points): 2.0 min on 32 vCPUs (AMD EPYC).", "Together these used 3.4 vCPU-hours."]}}